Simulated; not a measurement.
{"series": "Capture at the (-1/-2) level of Mg_Hf in Hf₀.₅Zr₀.₅O₂ in hafnia's polar orthorhombic form, with Hf and Zr in alternate (001) planes, alone and with a neighbouring defect", "what_changes": "the neighbour", "about": "These values are gathered from the members' own records, and the series may have further members that aren't given here. A pair of members is compared in the methods that have both. The methods disagree on it if two put it in opposite orders, each by more than any stated margin, and it's otherwise too close to tell if one is within that margin. Signs are counted likewise. A percentage is null where the mean size is within the margin. Agreement between methods doesn't show that they're right.", "quantities": [{"quantity": "the level above the valence band, in eV", "methods_and_checks": ["DFT, in supercells of 120 to 224 sites, with the screened hybrid HSE06, r²SCAN with 1/ε∞ of exact exchange (DD-r²SCAN), the middle-range hybrid HISS and plain r²SCAN. Each has its own band edges and its own curves, along the line between the two charges' minima. A small v is a vacancy. HSE06's levels passed their lab check, missing 55 measured ones, mostly in Si, Ge and GaN, by 0.13 eV on average (10% of the gap), while HISS's and r²SCAN's failed it. HSE06's differences within a host missed by 0.14 eV, nearly their own mean size, its only three in oxides were about 0.4 eV too shallow, and no gate oxide or silicon nitride was checked."], "members": [{"member": "Mg_Hf", "note": "-1 is never the stable charge.", "HSE06": 1.09, "DD-r²SCAN": 1.52, "HISS": 1.67}, {"member": "C_O–Mg_Hf", "note": "It lies on site 2 of O's 4 kinds (2 Hf and 1 Zr at a mean 2.11 Å in the crystal).", "HSE06": 3.68, "DD-r²SCAN": 4.13, "HISS": 4.4, "r²SCAN": 2.94}, {"member": "Mg_Hf–N_O", "note": "It lies on site 2 of O's 4 kinds (2 Hf and 1 Zr at a mean 2.11 Å in the crystal). -2 is never the stable charge. Its own record has further notes.", "HSE06": 2.71, "DD-r²SCAN": 2.83, "HISS": 3.17, "r²SCAN": 1.71}, {"member": "Al_Hf–Mg_Hf", "note": "-2 is never the stable charge. Its own record has further notes.", "HSE06": 2.06, "HISS": 2.61}, {"member": "Al_Zr–Mg_Hf", "note": "-2 is never the stable charge. Its own record has further notes. Its -1 is a form that was reached from a neighbouring charge, 0.24 eV (4% of the gap) under the search's, and other members may have such a form uncounted.", "HSE06": 1.82, "DD-r²SCAN": 1.9, "HISS": 2.29}, {"member": "Mg_Hf–Si_Hf", "note": "-1 is never the stable charge. Its own record has further notes. In Mg_Hf–Si_Hf(-1), Si has left its site. In Mg_Hf–Si_Hf(-2), Si has left its site.", "HSE06": 1.32, "DD-r²SCAN": 1.73, "HISS": 1.87, "r²SCAN": 0.65}, {"member": "Mg_Hf–Sc_Hf", "note": "-2 is never the stable charge. Its own record has further notes.", "HSE06": 2.0, "DD-r²SCAN": 2.1, "HISS": 2.5, "r²SCAN": 0.97}, {"member": "Mg_Hf–Ti_Hf", "note": "-1 is never the stable charge.", "HSE06": 1.08, "DD-r²SCAN": 1.51, "HISS": 1.67}, {"member": "Ga_Hf–Mg_Hf", "note": "-2 is never the stable charge. Its own record has further notes.", "HSE06": 2.35, "DD-r²SCAN": 2.46, "HISS": 2.9, "r²SCAN": 1.29}, {"member": "Mg_Hf–Y_Hf", "note": "-2 is never the stable charge. Its own record has further notes.", "HSE06": 1.9, "DD-r²SCAN": 2.0, "HISS": 2.38, "r²SCAN": 0.88}, {"member": "Mg_Hf–Y_Zr", "note": "-2 is never the stable charge. Its own record has further notes. Its -1 is a form that was reached from a neighbouring charge, 0.29 eV (5% of the gap) under the search's, and other members may have such a form uncounted.", "HSE06": 1.66, "DD-r²SCAN": 1.76, "HISS": 2.12, "r²SCAN": 0.62}, {"member": "La_Hf–Mg_Hf", "note": "-2 is never the stable charge. Its own record has further notes.", "HSE06": 2.03, "DD-r²SCAN": 2.19, "HISS": 2.58, "r²SCAN": 1.01}, {"member": "La_Zr–Mg_Hf", "note": "-2 is never the stable charge. Its own record has further notes.", "HSE06": 1.93, "DD-r²SCAN": 2.15, "HISS": 2.56, "r²SCAN": 0.92}, {"member": "Mg_Hf–Ta_Hf", "HSE06": 4.99, "DD-r²SCAN": 5.33, "HISS": 5.52, "r²SCAN": 4.26}, {"member": "Mg_Hf–W_Hf", "HSE06": 3.87, "DD-r²SCAN": 4.12, "HISS": 4.32, "r²SCAN": 3.18}]}, {"quantity": "the mean of the two charges' relaxation energies, in eV", "methods_and_checks": ["DFT, in supercells of 120 to 224 sites, with the screened hybrid HSE06, r²SCAN with 1/ε∞ of exact exchange (DD-r²SCAN), the middle-range hybrid HISS and plain r²SCAN. Each has its own band edges and its own curves, along the line between the two charges' minima. A small v is a vacancy. These missed their lab check: 20 in HSE06, mostly in GaN, were too large by 0.17 eV on average (53% of their mean), as an offset and not a factor, though changes within a host were good to 28%."], "members": [{"member": "Mg_Hf", "note": "-1 is never the stable charge. HSE06's, DD-r²SCAN's and r²SCAN's rest on an extended curve.", "HSE06": 1.32, "DD-r²SCAN": 1.42, "HISS": 1.55, "r²SCAN": 1.0}, {"member": "C_O–Mg_Hf", "note": "It lies on site 2 of O's 4 kinds (2 Hf and 1 Zr at a mean 2.11 Å in the crystal).", "HSE06": 1.17, "DD-r²SCAN": 1.21, "HISS": 1.27, "r²SCAN": 1.12}, {"member": "Mg_Hf–N_O", "note": "It lies on site 2 of O's 4 kinds (2 Hf and 1 Zr at a mean 2.11 Å in the crystal). -2 is never the stable charge. Its own record has further notes. HSE06's, DD-r²SCAN's, HISS's and r²SCAN's rest on an extended curve.", "HSE06": 3.3, "DD-r²SCAN": 3.31, "HISS": 3.71, "r²SCAN": 2.81}, {"member": "Al_Hf–Mg_Hf", "note": "-2 is never the stable charge. Its own record has further notes. HSE06's, DD-r²SCAN's, HISS's and r²SCAN's rest on an extended curve.", "HSE06": 3.47, "DD-r²SCAN": 3.6, "HISS": 4.15, "r²SCAN": 2.78}, {"member": "Al_Zr–Mg_Hf", "note": "-2 is never the stable charge. Its own record has further notes. Its -1 is a form that was reached from a neighbouring charge, 0.24 eV (4% of the gap) under the search's, and other members may have such a form uncounted. HSE06's and r²SCAN's rest on an extended curve. In r²SCAN the relaxation energy of Al_Zr–Mg_Hf(-1) is from a calculated point that the curves leave out, where the carrier has partly spread.", "HSE06": 3.61, "DD-r²SCAN": 3.64, "HISS": 4.1}, {"member": "Mg_Hf–Si_Hf", "note": "-1 is never the stable charge. Its own record has further notes. In Mg_Hf–Si_Hf(-1), Si has left its site. In Mg_Hf–Si_Hf(-2), Si has left its site. r²SCAN's rests on an extended curve.", "HSE06": 1.4, "DD-r²SCAN": 1.49, "HISS": 1.62, "r²SCAN": 1.2}, {"member": "Mg_Hf–Sc_Hf", "note": "-2 is never the stable charge. Its own record has further notes. HSE06's, DD-r²SCAN's, HISS's and r²SCAN's rest on an extended curve. In r²SCAN the relaxation energy of Mg_Hf–Sc_Hf(-1) is from a calculated point that the curves leave out, where the carrier has partly spread.", "HSE06": 3.62, "DD-r²SCAN": 3.68, "HISS": 4.33}, {"member": "Mg_Hf–Ti_Hf", "note": "-1 is never the stable charge. HSE06's, DD-r²SCAN's and r²SCAN's rest on an extended curve.", "HSE06": 1.33, "DD-r²SCAN": 1.43, "HISS": 1.55, "r²SCAN": 1.01}, {"member": "Ga_Hf–Mg_Hf", "note": "-2 is never the stable charge. Its own record has further notes. HSE06's, DD-r²SCAN's, HISS's and r²SCAN's rest on an extended curve. In r²SCAN the relaxation energy of Ga_Hf–Mg_Hf(-1) is from a calculated point that the curves leave out, where the carrier has partly spread.", "HSE06": 3.55, "DD-r²SCAN": 3.76, "HISS": 4.29}, {"member": "Mg_Hf–Y_Hf", "note": "-2 is never the stable charge. Its own record has further notes. HSE06's, HISS's and r²SCAN's rest on an extended curve. In r²SCAN the relaxation energy of Mg_Hf–Y_Hf(-1) is from a calculated point that the curves leave out, where the carrier has partly spread.", "HSE06": 3.54, "DD-r²SCAN": 3.6, "HISS": 4.27}, {"member": "Mg_Hf–Y_Zr", "note": "-2 is never the stable charge. Its own record has further notes. Its -1 is a form that was reached from a neighbouring charge, 0.29 eV (5% of the gap) under the search's, and other members may have such a form uncounted. HSE06's, DD-r²SCAN's, HISS's and r²SCAN's rest on an extended curve. In r²SCAN the relaxation energy of Mg_Hf–Y_Zr(-1) is from a calculated point that the curves leave out, where the carrier has partly spread.", "HSE06": 3.58, "DD-r²SCAN": 3.7, "HISS": 4.3}, {"member": "La_Hf–Mg_Hf", "note": "-2 is never the stable charge. Its own record has further notes. HSE06's, HISS's and r²SCAN's rest on an extended curve.", "HSE06": 3.31, "DD-r²SCAN": 3.4, "HISS": 4.1}, {"member": "La_Zr–Mg_Hf", "note": "-2 is never the stable charge. Its own record has further notes. HSE06's, DD-r²SCAN's, HISS's and r²SCAN's rest on an extended curve. In r²SCAN the relaxation energy of La_Zr–Mg_Hf(-1) is from a calculated point that the curves leave out, where the carrier has partly spread.", "HSE06": 3.34, "DD-r²SCAN": 3.41, "HISS": 3.89}, {"member": "Mg_Hf–Ta_Hf", "note": "r²SCAN's rests on an extended curve.", "HSE06": 0.87, "DD-r²SCAN": 0.93, "HISS": 1.0, "r²SCAN": 0.72}, {"member": "Mg_Hf–W_Hf", "HSE06": 0.93, "DD-r²SCAN": 0.97, "HISS": 1.02, "r²SCAN": 0.84}]}, {"quantity": "the classical barrier to capturing an electron, in eV, where the level is in the gap and the curves give one under 2.5", "methods_and_checks": ["DFT, in supercells of 120 to 224 sites, with the screened hybrid HSE06, r²SCAN with 1/ε∞ of exact exchange (DD-r²SCAN), the middle-range hybrid HISS and plain r²SCAN. Each has its own band edges and its own curves, along the line between the two charges' minima. A small v is a vacancy. These missed their lab check: half of 16 in HSE06 were 0.12 to 2.3 eV where the measured activation energy is under 0.09, so a high one doesn't show that the real capture is slow."], "members": [{"member": "Mg_Hf", "note": "-1 is never the stable charge."}, {"member": "C_O–Mg_Hf", "note": "It lies on site 2 of O's 4 kinds (2 Hf and 1 Zr at a mean 2.11 Å in the crystal).", "r²SCAN": 0.07}, {"member": "Mg_Hf–N_O", "note": "It lies on site 2 of O's 4 kinds (2 Hf and 1 Zr at a mean 2.11 Å in the crystal). -2 is never the stable charge. Its own record has further notes. HSE06's, DD-r²SCAN's, HISS's and r²SCAN's rest on an extended curve.", "DD-r²SCAN": 0.06}, {"member": "Al_Hf–Mg_Hf", "note": "-2 is never the stable charge. Its own record has further notes. HSE06's, DD-r²SCAN's, HISS's and r²SCAN's rest on an extended curve.", "HSE06": 0.03, "DD-r²SCAN": 0.0, "HISS": 0.05, "r²SCAN": 0.01}, {"member": "Al_Zr–Mg_Hf", "note": "-2 is never the stable charge. Its own record has further notes. Its -1 is a form that was reached from a neighbouring charge, 0.24 eV (4% of the gap) under the search's, and other members may have such a form uncounted. HSE06's, DD-r²SCAN's, HISS's and r²SCAN's rest on an extended curve.", "HSE06": 0.03, "DD-r²SCAN": 0.0, "HISS": 0.06, "r²SCAN": 0.01}, {"member": "Mg_Hf–Si_Hf", "note": "-1 is never the stable charge. Its own record has further notes. In Mg_Hf–Si_Hf(-1), Si has left its site. In Mg_Hf–Si_Hf(-2), Si has left its site."}, {"member": "Mg_Hf–Sc_Hf", "note": "-2 is never the stable charge. Its own record has further notes. HSE06's, DD-r²SCAN's, HISS's and r²SCAN's rest on an extended curve.", "HSE06": 0.04, "DD-r²SCAN": 0.0, "HISS": 0.06, "r²SCAN": 0.02}, {"member": "Mg_Hf–Ti_Hf", "note": "-1 is never the stable charge."}, {"member": "Ga_Hf–Mg_Hf", "note": "-2 is never the stable charge. Its own record has further notes. HSE06's, DD-r²SCAN's, HISS's and r²SCAN's rest on an extended curve.", "HSE06": 0.05, "DD-r²SCAN": 0.01, "HISS": 0.08, "r²SCAN": 0.03}, {"member": "Mg_Hf–Y_Hf", "note": "-2 is never the stable charge. Its own record has further notes. HSE06's, DD-r²SCAN's, HISS's and r²SCAN's rest on an extended curve.", "HSE06": 0.02, "DD-r²SCAN": 0.0, "HISS": 0.04, "r²SCAN": 0.01}, {"member": "Mg_Hf–Y_Zr", "note": "-2 is never the stable charge. Its own record has further notes. Its -1 is a form that was reached from a neighbouring charge, 0.29 eV (5% of the gap) under the search's, and other members may have such a form uncounted. HSE06's, DD-r²SCAN's, HISS's and r²SCAN's rest on an extended curve.", "HSE06": 0.03, "DD-r²SCAN": 0.0, "HISS": 0.05, "r²SCAN": 0.01}, {"member": "La_Hf–Mg_Hf", "note": "-2 is never the stable charge. Its own record has further notes. HSE06's, DD-r²SCAN's, HISS's and r²SCAN's rest on an extended curve.", "HSE06": 0.02, "DD-r²SCAN": 0.0, "HISS": 0.03, "r²SCAN": 0.0}, {"member": "La_Zr–Mg_Hf", "note": "-2 is never the stable charge. Its own record has further notes. HSE06's, DD-r²SCAN's, HISS's and r²SCAN's rest on an extended curve.", "HSE06": 0.02, "DD-r²SCAN": 0.0, "HISS": 0.04, "r²SCAN": 0.01}, {"member": "Mg_Hf–Ta_Hf", "note": "DD-r²SCAN's rests on an extended curve.", "HSE06": 0.02, "DD-r²SCAN": 0.0, "HISS": 0.0, "r²SCAN": 0.09}, {"member": "Mg_Hf–W_Hf", "r²SCAN": 0.07}]}, {"quantity": "the classical barrier to capturing a hole, in eV, where the level is in the gap and the curves give one under 2.5", "methods_and_checks": ["DFT, in supercells of 120 to 224 sites, with the screened hybrid HSE06, r²SCAN with 1/ε∞ of exact exchange (DD-r²SCAN), the middle-range hybrid HISS and plain r²SCAN. Each has its own band edges and its own curves, along the line between the two charges' minima. A small v is a vacancy. These missed their lab check: half of 16 in HSE06 were 0.12 to 2.3 eV where the measured activation energy is under 0.09, so a high one doesn't show that the real capture is slow."], "members": [{"member": "Mg_Hf", "note": "-1 is never the stable charge. HSE06's, DD-r²SCAN's, HISS's and r²SCAN's rest on an extended curve.", "HSE06": 0.0, "DD-r²SCAN": 0.01, "HISS": 0.01, "r²SCAN": 0.06}, {"member": "C_O–Mg_Hf", "note": "It lies on site 2 of O's 4 kinds (2 Hf and 1 Zr at a mean 2.11 Å in the crystal). HSE06's, DD-r²SCAN's, HISS's and r²SCAN's rest on an extended curve."}, {"member": "Mg_Hf–N_O", "note": "It lies on site 2 of O's 4 kinds (2 Hf and 1 Zr at a mean 2.11 Å in the crystal). -2 is never the stable charge. Its own record has further notes.", "HSE06": 0.02, "DD-r²SCAN": 0.07, "r²SCAN": 0.04}, {"member": "Al_Hf–Mg_Hf", "note": "-2 is never the stable charge. Its own record has further notes."}, {"member": "Al_Zr–Mg_Hf", "note": "-2 is never the stable charge. Its own record has further notes. Its -1 is a form that was reached from a neighbouring charge, 0.24 eV (4% of the gap) under the search's, and other members may have such a form uncounted. r²SCAN's rests on an extended curve."}, {"member": "Mg_Hf–Si_Hf", "note": "-1 is never the stable charge. Its own record has further notes. In Mg_Hf–Si_Hf(-1), Si has left its site. In Mg_Hf–Si_Hf(-2), Si has left its site. HSE06's, DD-r²SCAN's, HISS's and r²SCAN's rest on an extended curve.", "HSE06": 0.0, "DD-r²SCAN": 0.04, "HISS": 0.02, "r²SCAN": 0.04}, {"member": "Mg_Hf–Sc_Hf", "note": "-2 is never the stable charge. Its own record has further notes."}, {"member": "Mg_Hf–Ti_Hf", "note": "-1 is never the stable charge. HSE06's, DD-r²SCAN's, HISS's and r²SCAN's rest on an extended curve.", "HSE06": 0.01, "DD-r²SCAN": 0.0, "HISS": 0.0, "r²SCAN": 0.07}, {"member": "Ga_Hf–Mg_Hf", "note": "-2 is never the stable charge. Its own record has further notes."}, {"member": "Mg_Hf–Y_Hf", "note": "-2 is never the stable charge. Its own record has further notes. r²SCAN's rests on an extended curve."}, {"member": "Mg_Hf–Y_Zr", "note": "-2 is never the stable charge. Its own record has further notes. Its -1 is a form that was reached from a neighbouring charge, 0.29 eV (5% of the gap) under the search's, and other members may have such a form uncounted. r²SCAN's rests on an extended curve."}, {"member": "La_Hf–Mg_Hf", "note": "-2 is never the stable charge. Its own record has further notes.", "DD-r²SCAN": 0.09}, {"member": "La_Zr–Mg_Hf", "note": "-2 is never the stable charge. Its own record has further notes. r²SCAN's rests on an extended curve.", "HSE06": 0.08, "DD-r²SCAN": 0.04, "HISS": 0.06}, {"member": "Mg_Hf–Ta_Hf", "note": "HSE06's is over 2.5."}, {"member": "Mg_Hf–W_Hf", "note": "HSE06's is over 2.5. r²SCAN's rests on an extended curve."}]}]}